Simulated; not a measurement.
{"formula": "Ba4CeV3O12", "space_group": "Im-3m", "property": "magnetocrystalline anisotropy and orbital moments", "method": {"name": "r²SCAN with spin–orbit coupling, by second variation with a local stand-in for r²SCAN's exchange–correlation kernel in the spins' response", "program": "dft", "known_error": "Our tests hardly cover such a crystal, and so don't give its error."}, "notes": ["The crystal and its order are cubic, so to second order in the coupling no direction is favoured. The fourth-order constant that is left isn't calculated.", "Orbital moments are means over a site's atoms, within atomic spheres, in second variation, and positive where parallel to the atom's spin.", "The finest k-mesh has 64 points, with 151 empty bands and a smearing of 0.05 eV.", "The remaining notes are on the crystal's structure and ground state.", "r²SCAN+U can choose the wrong magnetic order, or give one to a crystal that really has none.", "A U can give moments to a compound with one d electron that really has none, as it does the metal SrVO₃, and VO₂, whose ions really pair."], "caution": "Some of these results are doubtful; see the notes after them.", "structure": {"cell": {"a": 8.139}, "sites": [["Ba", "8c", 0.25, 0.25, 0.25], ["Ce", "2a", 0, 0, 0], ["V", "6b", 0, 0.5, 0.5], ["O", "12d", 0.25, 0, 0.5], ["O", "12e", 0.2695, 0, 0]], "relaxed_in": "r²SCAN+U (U = 1 eV on Ce and 1 eV on V)", "starting_structure": "a calculated one from the Alexandria database"}, "values": {"anisotropy_constant_MJ_per_m3": null, "spin_magnetisation_T": 0.13, "orbital_moments_μB": {"spins along a": {"Ce": -0.034, "V": -0.023}}}, "ground_state": {"method": "r²SCAN+U", "program": "dft", "energy_above_hull_meV_per_atom": 111, "magnetic_order": "ferromagnetic"}, "notes_on_the_results": {"notes": ["These values may be far off, even in sign, since it is an insulator whose V has 1 of one spin's d orbitals, and none of the other's, over 80% full.", "Spin–orbit coupling is added to the collinear state by second variation. In r²SCAN the spin moments within atomic spheres are Ce 0.09, V 0.80 μB. This calculation leaves out the U, so its moments and gap differ from the ground state's. Without spin–orbit coupling, and on a rough k-mesh, the gap is about 0.3 eV."]}, "run_times": {"this_property": ["r²SCAN single point with force-theorem magnetic anisotropy (20 atoms, 4×4×4 k-mesh, spin-polarised): 31 s on 4 vCPUs (AMD EPYC)."]}}